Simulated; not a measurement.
{"formula": "NaTl4Cl5", "space_group": "C2/m", "property": "electric field gradients and quadrupole couplings", "method": {"name": "r²SCAN+rVV10", "program": "dft", "known_error": "In our tests on 74 crystals, 83 quadrupole couplings of various elements lay typically 10% from the measured ones, and within 25% four times in five, though small ones can be far off."}, "notes": ["The gradients are for atoms at rest. Vzz is the tensor's principal value of largest size. A coupling is the size of eQVzz/h, for the isotope's tabulated quadrupole moment Q (Stone, IAEA, INDC(NDS)-0833, 2021). A site's number counts its element's sites in the structure's order.", "Spin–orbit coupling is left out, which can move the gradients at and beside Tl. In our tests it moved some heavy elements' by next to nothing, and Bi's in Bi₂Se₃ by over half.", "We haven't compared a gradient at Tl1 and Tl2 with measurement, so the known error doesn't cover it.", "The remaining notes are on the crystal's structure and ground state.", "Without spin–orbit coupling, the gap in r²SCAN+rVV10 of a halide of Tl or Pb is typically about 10% too narrow.", "With spin–orbit coupling a gap in r²SCAN+rVV10 is usually too narrow, so it needn't be nearer the real one than the gap without."], "structure": {"cell": {"a": 14.832, "b": 4.268, "c": 10.869, "beta": 120.7}, "sites": [["Na", "2a", 0, 0, 0], ["Tl", "4i", 0.1982, 0, 0.8155], ["Tl", "4i", 0.3902, 0, 0.5981], ["Cl", "2c", 0, 0, 0.5], ["Cl", "4i", 0.1871, 0, 0.2623], ["Cl", "4i", 0.4242, 0, 0.0976]], "relaxed_in": "r²SCAN+rVV10", "starting_structure": "a calculated one, made by putting other elements into a structure from the Materials Project or the Crystallography Open Database and relaxing it with the learned potential PET-OMat"}, "values": {"sites": {"Na": {"Vzz_1e21_V_per_m2": 0.32, "asymmetry": 0.42, "isotope": "23Na", "quadrupole_coupling_size_MHz": 0.795, "highest_NQR_line_MHz": 0.409}, "Tl1": {"Vzz_1e21_V_per_m2": -4.46, "asymmetry": 0.32}, "Tl2": {"Vzz_1e21_V_per_m2": -4.44, "asymmetry": 0.27}, "Cl1": {"Vzz_1e21_V_per_m2": -0.79, "asymmetry": 0.6, "Vzz_axis": "along b", "isotope": "35Cl", "quadrupole_coupling_size_MHz": 1.56, "highest_NQR_line_MHz": 0.825}, "Cl2": {"Vzz_1e21_V_per_m2": -1.72, "asymmetry": 0.69, "Vzz_axis": "towards a neighbouring Na", "isotope": "35Cl", "quadrupole_coupling_size_MHz": 3.41, "highest_NQR_line_MHz": 1.83}, "Cl3": {"Vzz_1e21_V_per_m2": 1.7, "asymmetry": 0.17, "Vzz_axis": "towards a neighbouring Tl", "isotope": "35Cl", "quadrupole_coupling_size_MHz": 3.36, "highest_NQR_line_MHz": 1.69}}}, "ground_state": {"method": "r²SCAN+rVV10", "program": "dft", "energy_above_hull_meV_per_atom": 38, "magnetic_order": "none"}, "notes_on_the_results": {"notes": ["By Löwdin's projections, Cl1's p orbital along the axis of Vzz holds 1.82 electrons, and the two across it 1.81 each on average; Cl2's p orbital along the axis of Vzz holds 1.88 electrons, and the two across it 1.81 each on average; Cl3's p orbital along the axis of Vzz holds 1.80 electrons, and the two across it 1.87 each on average. These counts move charge from anions to cations, so they compare only between sites with like neighbours, and to about 0.03 electron. In our tests an imbalance of under 0.2 electron followed the gradient poorly."]}, "run_times": {"this_property": ["r²SCAN+rVV10 single point with electric field gradients (10 atoms, 144 k-points): 10 s on 16 vCPUs (Intel Xeon).", "r²SCAN+rVV10 single point (10 atoms, 144 k-points): 12 s on 16 vCPUs (Intel Xeon).", "Together these used 5.9 vCPU-minutes."]}}